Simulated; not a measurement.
{"formula": "Ba6RhPdAu", "space_group": "P-31c", "property": "orbital make-up of the electronic states", "method": {"name": "r²SCAN, with Löwdin's projections of the states", "program": "our DFT code", "known_error": "In our tests on 61 crystals, our DFT code and VASP agreed within 0.05 eV on a centre and 1 point on a share nine times in ten, but another choice of orbitals often changes a share by 10 to 60% of itself, and typically moves a centre by 0.1 eV, or by 0.3 for an early metal's d and 0.7 for a metal's p."}, "notes": ["Our DFT code projects the states on free atoms' orbitals, made orthogonal by Löwdin's method, and our own script averages over energy, so counts and shares are approximate.", "A shell's centre is the mean energy of the middle 80% of its filled states, over all its element's atoms, and its marks are the means around their 10% and 90% points. Its count includes its share of the bonds, so a formally empty shell has one too.", "Energies are from the Fermi level, and states are counted down to −12 eV, or −17 for Ba 5p. A shell may have gaps between its marks, so its centre is a mean and needn't be a level. Weight in a distant band can pull a mark far out, and the centre too.", "Densities of states are of both spins, and are converged to about 5%, except beside narrow peaks and in dips. Those at the Fermi level are averaged over about 0.1 eV, so beside a steep edge they take in its tail.", "The rest of the states lies in shells that aren't named, such as most elements' outer s, or in no orbital, as between the atoms. Most metals' empty p shells aren't projected on, so their neighbours' counts and shares take in part of that weight.", "The empty d shell of Ba is projected on for the shares, and not for the counts.", "The d shell of Ba is wide enough to take in part of the neighbours' states, so its weight at the Fermi level can be too high.", "These states are calculated without spin–orbit coupling, which would split Au 5d and Ba 5p."], "values": {"filled_shells": {"Ba 5p": {"electrons_per_atom": 6.0, "centre_eV": -14.17, "lower_mark_eV": -14.4, "upper_mark_eV": -14.0}, "Rh 4d": {"electrons_per_atom": 9.1, "centre_eV": -1.73, "lower_mark_eV": -1.8, "upper_mark_eV": -1.6}, "Pd 4d": {"electrons_per_atom": 9.7, "centre_eV": -2.82, "lower_mark_eV": -2.9, "upper_mark_eV": -2.7}, "Au 5d": {"electrons_per_atom": 9.9, "centre_eV": -4.57, "lower_mark_eV": -4.6, "upper_mark_eV": -4.5}}, "states_at_the_fermi_level_per_eV_per_atom": 0.6, "mean_states_per_eV_per_atom_in_ranges_from_the_fermi_level": {"−1.5 to 0 eV": 0.55, "−0.3 to 0 eV": 0.74, "0 to 0.3 eV": 0.56, "0 to 1.5 eV": 1.14}, "shares_at_the_fermi_level_percent": {"Ba 5d": 66, "Rh 4d": 2, "Pd 4d": 1, "the rest": 31}, "states_at_the_fermi_level_per_eV_per_atom_of_its_element": {"Ba 5d": 0.59, "Rh 4d": 0.12, "Pd 4d": 0.041, "Au 5d": 0.015}}, "structure": {"cell": {"a": 7.839, "c": 15.147}, "sites": [["Ba", "12i", 0.0105, 0.3469, 0.1341], ["Rh", "2c", "1/3", "2/3", 0.25], ["Pd", "2d", "2/3", "1/3", 0.25], ["Au", "2b", 0, 0, 0]], "relaxed_in": "r²SCAN", "starting_structure": "a calculated one from the Alexandria database"}, "ground_state": {"method": "r²SCAN", "program": "our DFT code", "energy_above_hull_meV_per_atom": 10, "magnetic_order": "none"}, "notes_on_the_results": {"notes": ["Within 1.5 eV of the Fermi level the density of states, per eV and atom and averaged over about 0.1 eV, is highest (2.09) at +1.10 eV. Within 1.5 eV of the Fermi level it is lowest (0.063) at −1.05 eV."]}, "run_times": {"this_property": ["Our DFT code, r²SCAN single point with density of states, 2 runs (18 atoms, 108 k-points, 500-point k-mesh for the density of states): 63 to 71 s each on 16 vCPUs (AMD EPYC).", "Of these, the runs added for the analysis of the shells (methods run: r²SCAN) used 19 vCPU-minutes.", "Of these, the runs added for the analysis of the Fermi level (methods run: r²SCAN) used 17 vCPU-minutes.", "A calculation may also rest on runs that weren't added for it."]}}